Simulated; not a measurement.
{"formula": "Tl3Co2PaO6", "space_group": "C2/m", "property": "band gap", "method": {"name": "HSE06, without phonons or spin–orbit coupling, but for the values that name the coupling", "program": "dft", "known_error": "In our tests on 44 magnetic insulators of 3d metals, HSE06 missed the measured gap, mostly an edge of absorption, by 0.7 eV on average, and was usually too wide."}, "notes": ["Whether the gap is direct is judged in the zone of the magnetic cell, which is twice as large as the crystal's primitive cell and folds its bands.", "That is with the moments along c, and is only an estimate, since a magnet's band edges may be other states in the two methods.", "The remaining notes are on the crystal's structure and ground state.", "Few compounds of Pa have been made, so a missing competing phase is likelier than usual.", "r²SCAN+U can choose the wrong magnetic order, or give one to a crystal that really has none."], "values": {"band_gap_eV": 1.08, "gap_type": "indirect", "least_direct_gap_eV": 1.49, "band_gap_with_spin_orbit_eV": 0.95, "sizes_of_the_largest_moments_within_atomic_spheres_μB": {"Co": 2.65}}, "structure": {"cell": {"a": 5.66, "b": 9.811, "c": 6.754, "beta": 106.08}, "sites": [["Tl", "2a", 0, 0, 0], ["Tl", "4g", 0, 0.329, 0], ["Co", "4h", 0, 0.1665, 0.5], ["Pa", "2d", 0, 0.5, 0.5], ["O", "4i", 0.2211, 0, 0.6686], ["O", "8j", 0.2239, 0.3322, 0.6702]], "relaxed_in": "r²SCAN+U (U = 2.3 eV on Co)", "starting_structure": "a calculated one from the Alexandria database"}, "ground_state": {"method": "r²SCAN+U", "program": "dft", "energy_above_hull_meV_per_atom": 124, "band_gap_eV": 0.74, "band_gap_with_spin_orbit_eV": 0.61, "magnetic_order": "antiferromagnetic"}, "notes_on_the_results": {"notes": ["The gap with spin–orbit coupling is HSE06's, less the 0.13 eV that the coupling takes from the gap in r²SCAN+U on this structure.", "The coupling changes the ground state's gap by at most a third, and on average narrows its direct gaps by under a third of the least one, so the bands are taken not to be inverted by it."]}, "run_times": {"this_property": ["HSE06 single point with band energies, 2 runs (24 atoms, 30 k-points, bands at 6 k-points, spin-polarised): 12 to 14 min each on 16 vCPUs (Intel Xeon).", "PBEsol+U single point, 2 runs (24 atoms, 9 k-points, spin-polarised): 9 to 30 s each on 4 vCPUs.", "PBEsol+U search for the lowest filling of the orbitals (24 atoms, 9 k-points, spin-polarised, light settings): 58 s on 4 vCPUs (Intel Xeon).", "Together these used 6.8 vCPU-hours."]}}